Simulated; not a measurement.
{"film": "RuAl", "face": "RuAl(100)", "precursor": "RuCp2", "co_reactants": ["AlH(CH3)2"], "abbreviations": {"CpH": "cyclopentadiene, C5H6", "Cp": "cyclopentadienyl, C5H5"}, "about": "A calculated cycle of thermal atomic layer deposition (ALD), in growth on one face of the film itself, so it says nothing of nucleation on another material. Its values are calculated, and use a measurement only where they say so. The precursor and the process may never have been tried, and volatility wasn't calculated. * marks an adsorbed species, (g) a gas and (s) a solid. Formulas show which atoms are joined, and no multiple bonds.", "caveat": "In rev-vdW-DF2's tests of this slab with Cl, CO and an adatom, a finer k-mesh than the energies' moved an energy of adsorption by up to 0.02 eV (0.9%), a wider cell (where the site was the same) by 0.02 eV (0.9%), and more held layers by 0.02 eV (1.2%), where the percentages are of those energies' mean size.", "series": ["Thermal ALD on RuAl(100) with AlH(CH3)2, in which the metal's precursor changes", "Thermal ALD on RuAl(100) from RuCp2, in which the co-reactant changes", "Thermal ALD from RuCp2 and AlH(CH3)2, in which the film or its face changes"], "conditions": "RuCp2 at 10 Pa for 2 s, then AlH(CH3)2 at 100 Pa for 10 s, each followed by 5 s in vacuum. Single AlH(CH3)2 units are in equilibrium with larger molecules, which are taken to land as such units with no barrier.", "method": {"slab": "The slab was cut from the crystal at rev-vdW-DF2's lattice (a = 2.993 Å), and is 8.8 Å thick, with its lowest 57% of atoms held and Al outermost. In rev-vdW-DF2 it had the lowest surface energy of 8 endings of 5 low-index faces that aren't polar, each in its smallest cell, at chemical potentials midway between those of the film's equilibria with its two neighbouring solids.", "dft": "Plane-wave PAW DFT in our DFT code. Each adsorbed fragment and each step was calculated alone on a slab about 11 to 14 Å wide. Learned potentials proposed poses and paths, and rev-vdW-DF2 gave the structures and the adsorbates' harmonic vibrations. r²SCAN+rVV10, optB88-vdW and RPBE are single points on those. optB88-vdW is close kin to rev-vdW-DF2, so their agreement shows little. RPBE has no dispersion, and can leave a molecule unbound on those structures, which acts as a false barrier to its landing, so its kinetics means little for bulky precursors.", "network": "The steps were listed by rule: the loss of each ligand, the scissions of small fragments, chosen transfers of H and of ligands, and the ways to volatile products. A step outside that list may be faster. A metal complex or silane that any of our cycles doses is taken only in the pose in which it lands, even where a step makes it on the face. Some have a form that is lower by 0.2 to about 2 eV, so such a step can be far too slow. A larger ligand breaks down only by the one or two routes that a rough search with the learned potential PET-MAD found easiest, and takes H in one order. That choice matters: for one Ru precursor, adding other cycles' carbon fragments cut the growth 7 to 600 times, and the precursor's own deposition thousands of times. The co-reactant by itself runs on all this cycle's steps, which depend on the precursor's ligands, so its own deposit, and whether growth counts as self-limited, can differ greatly between cycles on one face.", "rates": "Harmonic transition-state theory, on the adsorbates' own modes less a saddle's lowest, with those under 50 cm⁻¹ raised to that, and ideal gases with their full entropy. There's no tunnelling, and equivalent paths count once. Diffusion and a molecule's landing in its adsorbed state are assumed to have no barrier. An atom joins or leaves a solid, with no barrier, as a bare adatom. On a flat face a lone one usually lies well above the solid, so the last ligand may leave more easily at a real step or island. A metal atom can also do so with one of the face's O, as at a kink, and in a further run with one halogen. Either can give etching, which may or may not be real. Where DFT's layers of a compound film's own elements, or of Al or Zn, gather into islands, atoms also pass straight between those and the solids, which can speed etching as well as growth, though a step's values are a lone adatom's. Other atoms first have to leave theirs.", "simulation": "Our own mean-field rate equations, with 15 sites a nm² and nothing fitted to measurements, ran from the clean face for up to 100 cycles. Residues can go on building up for thousands, so even a growth that isn't marked as still changing may later fall, or stop. By-products never return, one with a metal, Si or B but no C or H leaves no faster than its vapour pressure in that functional allows (where it isn't also a reactant, and the calculated solids and 100 Pa of O2 can make it up; RPBE's is often many powers of ten above the others', and can give false etching), and the face keeps its structure. In a cycle, residues stay on top and block the face, and a solid that their chemical potentials favour is only noted. The precursor was also run by itself, on the steps that all its cycles on this face share, and once more with its metal's carbides, nitrides, oxides and phosphides free to grow and one atomic layer of the film within reach. Any carbon of its own can also become graphite, with no barrier, in a third such run, and in no other. In those three its own O, and its N except on a nitride, are crowded as its other fragments are. No other solid has a surface of its own, so the model can miss the growth of an oxide that ends a real window. The cycles ended sooner only where they repeated exactly, or were very slow to integrate. Any others are marked as still changing if their deposit varied by over 5% plus 0.005 atoms a nm² in the last 30, unless they swing. A swing's mean can depend on the time steps. The metal and each calculated compound of the film's two elements can grow, with no barrier to nucleation or to mixing, though a bare metal atom reaches a compound only through its pure solid, and one atomic layer of the earlier film can react in each cycle, or in the whole of a reactant's run by itself. Many windows rest on that depth. Bare foreign adatoms that are under 1e-20 a site name no solid, unless the face also holds islands of them, or bare carbon chains.", "crowding": "A fragment's binding weakens as in DFT's layers of it, or of one with the same two or more atoms other than H, and steeply beyond the densest, which a small cell can make too sharp for a large ligand. Any other, and NH3, is raised by the layer's spreading pressure times its van der Waals footprint, and if it's volatile by at most its binding. Any attraction in DFT's layers is left out, unless single atoms gather into islands. A gas with a calculated vapour pressure counts as volatile above 1e-4 Pa, a sharp switch that can itself start or stop the growth. Only this cycle's own layers lend their curves, so another cycle on this face may crowd the same fragment differently. A molecule that may lie on top of the layer takes almost no room, so one that evaporates slowly can pile up past a layer. A metal complex's saddle is raised as its reactants are, and any other by the mean of its two sides. There are no hydrogen bonds between unlike species, so NH3 and H2O are hindered too much. In 5678 of our rev-vdW-DF2 calculations of a fragment or a saddle in a layer of another, made after this rule was chosen, the mean rise was 0.52 eV, and 0.80 eV by this rule, whose mean error was 0.50 eV (77% of the rises' mean size). 40% of those layers were of O, CO, Cl or F, and 75% on pure metals. A full layer can jam, since a step's products need their whole size in it, which can give a false lack of growth. Growth can be very sensitive to those sizes: making one residue 7% smaller cut one cycle's a hundredfold, and giving fragments that differ only in H their own sizes, in place of one, moved some onsets by over 200 K, in several functionals alike. The model also assumes that H crowds only H, that bare metal atoms crowd only each other, that a co-reactant's own O, N, halogen, Si, B, Al or Zn species crowd only each other (but for O beside a halide or oxide precursor), and that all the rest crowd each other. In DFT's layers those groups do crowd each other. The assumption stands in for a real layer's defects and for reactions on top of it, so the groups' amounts can add up to more than a real face holds. One further run has a single group. Where a layer was calculated in two cells, and its lone fragment binds more strongly in the wider one than in the narrower, that gain is left out, as is any smaller repulsion."}, "checks_against_measurements": ["This model missed our pass mark against published processes (70% of each outcome right, and temperatures within 50 K, better than guessing their median and 75% in order). So did an earlier version, whose cases guided its changes. It ran at its own doses, on flat faces, and is fitted to no case, but wasn't built blind to any. Growth counted, self-limited or not, at any temperature that the paper tried, unless one foreign solid stayed favoured. The figures are rev-vdW-DF2's. Its new cases are too few for a pass. Of 6 processes that grew the metal, it grew it in 3, but all of those are just old cases with one more dose. In 6 that grew an oxide or a nitride, it grew no metal, but nothing else either. For 7 precursors, its temperatures of decomposition were a mean 219 K from the published ones (42% of the absolute temperature; +162 K with its sign), or 120 K (23%; +40 K) if their carbon can become graphite, against 85 K for guessing their median. Many of the published ones are only upper bounds, and one is disputed. On the old cases, which are no test of the changes, it grew the metal in 19 of the 24 that did (RPBE in 4, and rev-vdW-DF2 in 2 if every adsorbate crowds every other), and wrongly in 3 of the 11 that didn't. It was off by 78 K (16%; +58 K) in 18 lowest reported temperatures of growth, against 47 K for guessing, and by 267 K (50%; +255 K) in 8 of decomposition, or 126 K (24%; +37 K) with graphite, against 86 K. Temperatures outside 50 to 650 °C count as those ends, and without graphite 9 of the 15 precursors didn't decompose below 650 °C. Most of the processes that grew the metal burn the ligands of Ru, Rh or Ir, and none confirms the model's growth from a chloride, or of a silicide or an aluminide.", "Against the tabulated enthalpies of 26 whole reactions of 12 precursors (halides, carbonyls and RuO₄), for each molecule of precursor, the mean absolute error was 1.57 eV (47% of the mean size) in rev-vdW-DF2, 1.59 (47%) in r²SCAN+rVV10, 1.94 (57%) in optB88-vdW and 1.76 (52%) in RPBE. Every one was too far uphill in every method, so the methods' spread doesn't show this error. VASP repeated three of them in all but RPBE, and was a further 0.05 to 0.36 eV uphill (2% to 13% of the error). In rev-vdW-DF2, 93 differences between them of over 0.3 eV (5.1 on average) were 15% off, and 95% had the right sign. So rev-vdW-DF2 missed our pass mark (0.5 eV and 15%). For 3 that burn two precursors' ligands, the mean absolute error was 5.53 eV (8.9% of the mean size) in rev-vdW-DF2, 4.46 (7.1%) in r²SCAN+rVV10, 5.67 (9.1%) in optB88-vdW and 4.88 (7.8%) in RPBE. So rev-vdW-DF2 missed our pass mark (the same).", "Against 15 barriers of small molecules on Ru, Rh, Ir and NiAl, derived from measurements (three are those of functionals that match molecular beams, one of them RPBE), the mean absolute error was 0.41 eV (46% of the mean size) in rev-vdW-DF2, 0.50 (55%) in r²SCAN+rVV10, 0.35 (39%) in optB88-vdW and 0.16 (18%) in RPBE. On average rev-vdW-DF2 put the 7 from the gas 0.56 eV (77%) too low, the 5 splittings on the surface 0.29 eV (31%) too low and the 3 recombinations 0.28 eV (22%) too high. In rev-vdW-DF2, 29 differences between them of over 0.2 eV (0.87 on average) were 58% off, and 86% had the right sign. So rev-vdW-DF2 missed our pass mark (0.2 eV and 25%, with differences under 50% off and 85% right in sign). RPBE met it. Trends between faces are barely tested. No measured case had a halogen, a precursor or a large ligand, or was on Mo or a silicide.", "Against 9 binding energies of H, O and small molecules on Ru, Rh and Ir, derived from measurements, the mean absolute error was 0.33 eV (29% of the mean size) in rev-vdW-DF2, 0.49 (43%) in r²SCAN+rVV10, 0.33 (29%) in optB88-vdW and 0.29 (25%) in RPBE. In rev-vdW-DF2, all of them were too strong. RPBE's error is mostly that of NH₃ and two alkanes, which it binds too weakly or not at all. In rev-vdW-DF2, 7 differences between them of over 0.2 eV (0.61 on average) were 25% off, and 100% had the right sign. So rev-vdW-DF2 missed our pass mark (0.2 eV and 25%, with differences under 50% off and 85% right in sign). Trends between faces are barely tested. No measured case had a halogen, a precursor or a large ligand, or was on Mo or a compound."], "this_network": {"fragments": 54, "steps": {"with a saddle": 73, "with no saddle on their lowest proposed path": 1, "with an estimated top": 1}, "layers": 11}, "how_steps_are_given": "Each functional's list is the reaction energy and the barrier (electronic, in eV), and log10 of the rate constant per second at 200, 300 and 400 °C. All are for the bare face, and count from reactants that lie apart, so crowding changes them. A rate is the constant times each reactant's coverage, and a landing's is for one site at its dose's pressure. The bonds and the prefactor are rev-vdW-DF2's, and the prefactor goes with the electronic barrier at 300 °C. The lists of fastest steps rank only scissions, chosen transfers and desorption, and not additions or most other reverse steps, which may be faster.", "cycle": {"simulation": "rev-vdW-DF2's at 400 °C", "outcome": "the cycles deposit an excess of the co-reactant's metal; the co-reactant by itself, from the clean face, goes on depositing its own metal", "route": "A closed route for one unit of film, which doesn't run at any useful rate. It's pieced together from the commonest steps in any of that simulation's cycles, with a preference for taking up a co-reactant and for ordinary by-products.", "net": {"reaction": "RuCp2(g) + [AlH(CH3)2]3(g) → RuAl(s) + 2 Al(CH3)3(g) + 2 CpH(g) + 1/2 H2(g)", "electronic energy, and free energy at 200, 300 and 400 °C with each gas at 1 bar, in eV": {"rev-vdW-DF2": [0.05, -1.91, -2.31, -2.71], "r²SCAN+rVV10": [0.18, -1.78, -2.18, -2.57], "optB88-vdW": [0.2, -1.76, -2.16, -2.55], "RPBE": [-0.35, -2.31, -2.71, -3.1]}, "agreement": "The functionals agree on the sign at 300 °C, where they differ by up to 0.55 eV, or 24% of its mean size.", "by_other_methods": {"about": "Enthalpy at 298 K, partly from measurement. The gases and the solid's free atoms are in each method, in Gaussians, with rev-vdW-DF2's vibrations. The atoms condense by their elements' measured enthalpies of sublimation (CRC Handbook, 2000), and a compound forms from its elements in rev-vdW-DF2. It has no spin–orbit coupling, whose lowering of a heavy atom would put deposition further downhill. No rate or simulation uses it. Against the tabulated enthalpies of 12 reductions of gaseous halides and oxides by H₂, the mean absolute error was 0.46 eV (20% of the mean size) in ωB97M-V, 0.55 (23%) in ωB97M(2) and 0.35 (15%) in CCSD(T). So ωB97M-V missed our pass mark (0.5 eV and 15%). On the 26 reactions by which the slabs' methods were checked, the mean absolute error was 0.72 eV (21% of the mean size) in ωB97M-V, 0.85 (25%) in ωB97M(2) and 0.32 (9.4%) in CCSD(T). On the 3 that burn ligands, the mean absolute error was 1.68 eV (2.7% of the mean size) in ωB97M-V, 1.68 (2.7%) in ωB97M(2) and 0.32 (2.1%) in CCSD(T) (on the 1 that gave a value). No scored case had Rh or Ir.", "enthalpy_at_25_°C_eV": {"CCSD(T)": 0.46, "ωB97M-V": 0.1, "ωB97M(2)": 0.85}}}, "doses": [{"dose": "RuCp2", "sum": "1/5 RuAl6(s) + RuCp2(g) → 6/5 RuAl(s) + CpH(g) + cyclo[CCCHCHCH]* + 1/2 H2(g)", "steps": [{"step": "RuCp2(g) → RuCp2*", "rev-vdW-DF2": [-0.54, 0.0, 3.7, 3.7, 3.6], "r²SCAN+rVV10": [-0.59, 0.0, 3.7, 3.7, 3.6], "optB88-vdW": [-0.62, 0.0, 3.7, 3.7, 3.6], "RPBE": [0.17, 0.17, -1.6, -1.0, -0.6]}, {"step": "RuCp2* → Ru(cyclo[CCHCHCHCH])(Cp)* + H*", "rev-vdW-DF2": [-1.51, 0.97, 3.4, 4.9, 6.0], "r²SCAN+rVV10": [-1.16, 1.03, 2.7, 4.4, 5.6], "optB88-vdW": [-1.61, 0.99, 3.2, 4.8, 5.9], "RPBE": [-0.8, 1.3, -0.1, 2.0, 3.6], "bonds_at_the_saddle": "C–H 1.74 Å", "log10_prefactor": 13.4}, {"step": "Ru(cyclo[CCHCHCHCH])(Cp)* → Ru(Cp)* + cyclo[CCHCHCHCH]*", "rev-vdW-DF2": [0.02, 0.68, 6.0, 7.3, 8.1], "r²SCAN+rVV10": [0.15, 0.73, 5.5, 6.8, 7.7], "optB88-vdW": [-0.06, 0.63, 6.6, 7.7, 8.5], "RPBE": [-0.24, 0.59, 7.0, 8.1, 8.8], "bonds_at_the_saddle": "Ru–C 3.15 Å", "log10_prefactor": 13.2}, {"step": "Ru(Cp)* → Ru* + (Cp)*", "note": "Its lowest proposed path only rose, with no saddle, so the barrier is a lower bound for that path.", "rev-vdW-DF2": [-2.0, 0.8, 2.7], "r²SCAN+rVV10": [1.77, 1.77, -5.0, -1.7, 0.6], "optB88-vdW": [1.34, 1.34, -0.5, 1.8, 3.5], "RPBE": [1.42, 1.42, -1.9, 0.7, 2.5], "log10_prefactor": 13.9}, {"step": "cyclo[CCHCHCHCH]* → cyclo[CCCHCHCH]* + H*", "rev-vdW-DF2": [-0.01, 1.63, -3.2, -0.4, 1.6], "r²SCAN+rVV10": [0.02, 1.61, -2.9, -0.2, 1.7], "optB88-vdW": [-0.06, 1.69, -3.8, -0.9, 1.1], "RPBE": [0.09, 1.88, -5.8, -2.6, -0.3], "bonds_at_the_saddle": "C–H 1.83 Å", "log10_prefactor": 13.9}, {"step": "(Cp)* + H* → CpH*", "rev-vdW-DF2": [-0.05, 0.77, 3.9, 5.2, 6.2], "r²SCAN+rVV10": [-0.12, 0.79, 3.7, 5.1, 6.1], "optB88-vdW": [-0.01, 0.77, 3.8, 5.2, 6.2], "RPBE": [0.07, 0.85, 3.0, 4.5, 5.6], "bonds_at_the_saddle": "C–H 1.69 Å", "log10_prefactor": 12.0}, {"step": "CpH* → CpH(g)", "rev-vdW-DF2": [1.52, 1.52, 2.3, 5.0, 6.9], "r²SCAN+rVV10": [1.43, 1.43, 3.2, 5.8, 7.5], "optB88-vdW": [1.57, 1.57, 1.6, 4.5, 6.5], "RPBE": [0.61, 0.61, 11.9, 13.0, 13.1], "log10_prefactor": 18.3}, {"step": "1/5 RuAl6(s) → 1/5 RuAl(s) + Al*", "reaction_energy_eV": {"rev-vdW-DF2": 0.96, "r²SCAN+rVV10": 1.25, "optB88-vdW": 0.89, "RPBE": 0.92}}, {"step": "2 H* → H2*", "times": "1/2", "rev-vdW-DF2": [0.34, 1.19, 0.7, 2.8, 4.3], "r²SCAN+rVV10": [0.15, 1.0, 2.8, 4.5, 5.8], "optB88-vdW": [0.44, 1.35, -1.0, 1.4, 3.2], "RPBE": [0.33, 1.31, -0.6, 1.8, 3.5], "bonds_at_the_saddle": "H–H 1.11 Å", "log10_prefactor": 13.3}, {"step": "H2* → H2(g)", "times": "1/2", "rev-vdW-DF2": [0.05, 0.05, 11.7, 11.7, 11.6], "r²SCAN+rVV10": [0.04, 0.04, 11.8, 11.7, 11.6], "optB88-vdW": [0.06, 0.06, 11.6, 11.6, 11.5], "RPBE": [-0.01, 0.0, 12.3, 12.1, 12.0], "log10_prefactor": 12.1}, {"step": "Ru* → Ru(s)", "reaction_energy_eV": {"rev-vdW-DF2": -1.54, "r²SCAN+rVV10": -1.83, "optB88-vdW": -1.37, "RPBE": -1.11}}, {"step": "Ru(s) + Al* → RuAl(s)", "reaction_energy_eV": {"rev-vdW-DF2": -2.03, "r²SCAN+rVV10": -2.45, "optB88-vdW": -1.98, "RPBE": -2.0}}]}, {"dose": "AlH(CH3)2", "sum": "1/5 RuAl(s) + [AlH(CH3)2]3(g) + cyclo[CCCHCHCH]* → 1/5 RuAl6(s) + 2 Al(CH3)3(g) + CpH(g)", "steps": [{"step": "[AlH(CH3)2]3(g) → 3 AlH(CH3)2*", "rev-vdW-DF2": [-3.37, 0.0, 2.6, 1.5, -1.0], "r²SCAN+rVV10": [-3.8, 0.0, 2.7, 2.1, 1.0], "optB88-vdW": [-3.22, 0.0, 3.2, 2.1, -0.3], "RPBE": [-1.71, 0.0, 0.3, -2.1, -4.5]}, {"step": "AlH(CH3)2* → Al(CH3)2* + H*", "times": "2", "rev-vdW-DF2": [0.85, 1.08, 2.9, 4.8, 6.2], "r²SCAN+rVV10": [1.06, 1.28, 0.8, 3.1, 4.7], "optB88-vdW": [0.81, 1.05, 3.2, 5.1, 6.4], "RPBE": [0.76, 1.0, 3.8, 5.6, 6.8], "bonds_at_the_saddle": "Al–H 3.69 Å", "log10_prefactor": 14.3}, {"step": "AlH(CH3)2* → AlH(CH3)* + CH3*", "rev-vdW-DF2": [0.5, 0.67, 5.5, 6.7, 7.5], "r²SCAN+rVV10": [0.72, 0.81, 4.0, 5.4, 6.5], "optB88-vdW": [0.45, 0.65, 5.6, 6.8, 7.6], "RPBE": [0.34, 0.69, 5.3, 6.5, 7.4], "bonds_at_the_saddle": "Al–C 2.68 Å", "log10_prefactor": 12.5}, {"step": "AlH(CH3)* → AlH* + CH3*", "rev-vdW-DF2": [0.14, 0.44, 8.2, 9.0, 9.5], "r²SCAN+rVV10": [0.44, 0.77, 4.7, 6.1, 7.1], "optB88-vdW": [0.1, 0.38, 8.8, 9.5, 10.0], "RPBE": [0.11, 0.57, 6.8, 7.9, 8.6], "bonds_at_the_saddle": "Al–C 3.41 Å", "log10_prefactor": 12.9}, {"step": "Al(CH3)2* + CH3* → Al(CH3)3*", "times": "2", "rev-vdW-DF2": [-0.43, 0.51, 6.7, 7.6, 8.3], "r²SCAN+rVV10": [-0.63, 0.49, 6.9, 7.8, 8.4], "optB88-vdW": [-0.37, 0.54, 6.5, 7.4, 8.1], "RPBE": [-0.24, 0.61, 5.6, 6.7, 7.5], "bonds_at_the_saddle": "Al–C 3.68 Å", "log10_prefactor": 12.1}, {"step": "Al(CH3)3* → Al(CH3)3(g)", "times": "2", "rev-vdW-DF2": [1.49, 1.49, 3.7, 6.3, 8.1], "r²SCAN+rVV10": [1.71, 1.71, 1.4, 4.4, 6.5], "optB88-vdW": [1.47, 1.47, 3.9, 6.5, 8.2], "RPBE": [0.55, 0.55, 13.0, 13.1, 13.1], "log10_prefactor": 19.4}, {"step": "AlH* → Al* + H*", "rev-vdW-DF2": [0.35, 0.68, 5.4, 6.7, 7.6], "r²SCAN+rVV10": [0.51, 0.93, 2.8, 4.5, 5.8], "optB88-vdW": [0.31, 0.61, 6.2, 7.3, 8.1], "RPBE": [0.26, 0.7, 5.2, 6.6, 7.5], "bonds_at_the_saddle": "Al–H 3.46 Å", "log10_prefactor": 12.7}, {"step": "cyclo[CCCHCHCH]* + H* → cyclo[CCHCHCHCH]*", "rev-vdW-DF2": [0.01, 1.64, -3.9, -0.9, 1.2], "r²SCAN+rVV10": [-0.02, 1.59, -3.4, -0.5, 1.6], "optB88-vdW": [0.06, 1.75, -5.1, -1.9, 0.4], "RPBE": [-0.09, 1.79, -5.5, -2.2, 0.1], "bonds_at_the_saddle": "C–H 1.83 Å", "log10_prefactor": 13.5}, {"step": "cyclo[CCHCHCHCH]* + H* → (Cp)*", "rev-vdW-DF2": [-0.4, 1.23, -0.2, 2.1, 3.7], "r²SCAN+rVV10": [-0.59, 1.09, 1.4, 3.4, 4.8], "optB88-vdW": [-0.32, 1.34, -1.3, 1.2, 2.9], "RPBE": [-0.44, 1.18, 0.4, 2.6, 4.1], "bonds_at_the_saddle": "C–H 1.29 Å", "log10_prefactor": 13.0}, {"step": "(Cp)* + H* → CpH*", "values": "as above"}, {"step": "CpH* → CpH(g)", "values": "as above"}, {"step": "4/9 RuAl(s) + Al* → 1/9 Ru4Al13(s)", "times": "9/20", "reaction_energy_eV": {"rev-vdW-DF2": -1.17, "optB88-vdW": -1.11, "RPBE": -1.12}}, {"step": "1/11 Ru4Al13(s) + Al* → 4/11 RuAl6(s)", "times": "11/20", "reaction_energy_eV": {"rev-vdW-DF2": -0.8, "r²SCAN+rVV10": -1.06, "optB88-vdW": -0.71, "RPBE": -0.76}}]}]}, "competing_reactions": {"fastest_steps_of_each_reactant_and_ligand": {"RuCp2*": [{"step": "RuCp2* → RuCp2(g)", "rev-vdW-DF2": [0.54, 0.54, 10.8, 11.6, 12.1], "r²SCAN+rVV10": [0.59, 0.59, 10.2, 11.1, 11.7], "optB88-vdW": [0.62, 0.62, 9.9, 10.8, 11.5], "RPBE": [-0.17, 0.0, 13.0, 13.1, 13.1], "log10_prefactor": 16.3}, {"step": "RuCp2* → Ru(cyclo[CCHCHCHCH])(Cp)* + H*", "values": "as above"}, {"step": "RuCp2* → Ru(Cp)* + (Cp)*", "rev-vdW-DF2": [-1.9, 1.72, -4.8, -1.9, 0.1], "r²SCAN+rVV10": [-1.6, 1.97, -7.5, -4.1, -1.8], "optB88-vdW": [-1.99, 1.66, -4.1, -1.4, 0.6], "RPBE": [2.08, -8.6, -5.1, -2.5], "bonds_at_the_saddle": "Ru–C 2.24 Å", "log10_prefactor": 13.2}], "AlH(CH3)2*": [{"step": "AlH(CH3)2* → AlH(CH3)* + CH3*", "values": "as above"}, {"step": "AlH(CH3)2* → Al(CH3)2* + H*", "values": "as above"}, {"step": "AlH(CH3)2* → AlH(CH3)2(g)", "rev-vdW-DF2": [1.99, 1.99, -1.8, 1.7, 4.1], "r²SCAN+rVV10": [2.23, 2.23, -4.4, -0.4, 2.3], "optB88-vdW": [1.97, 1.97, -1.6, 1.9, 4.3], "RPBE": [1.28, 1.28, 5.8, 8.0, 9.5], "log10_prefactor": 19.2}], "(Cp)*": [{"step": "(Cp)* → cyclo[CCHCHCHCH]* + H*", "rev-vdW-DF2": [0.4, 1.64, -3.7, -0.9, 1.0], "r²SCAN+rVV10": [0.59, 1.67, -4.1, -1.3, 0.7], "optB88-vdW": [0.32, 1.67, -4.0, -1.2, 0.8], "RPBE": [0.44, 1.62, -3.6, -0.8, 1.1], "bonds_at_the_saddle": "C–H 1.29 Å", "log10_prefactor": 13.4}], "CH3*": [{"step": "CH3* → CH2* + H*", "rev-vdW-DF2": [0.78, 1.94, -7.1, -3.8, -1.4], "r²SCAN+rVV10": [1.02, 2.0, -7.7, -4.3, -1.8], "optB88-vdW": [0.7, 2.04, -8.2, -4.7, -2.2], "RPBE": [0.83, 2.09, -8.7, -5.1, -2.5], "bonds_at_the_saddle": "C–H 1.45 Å", "log10_prefactor": 13.3}, {"step": "CH3* → CH3(g)", "rev-vdW-DF2": [2.35, 2.35, -8.4, -4.3, -1.4], "r²SCAN+rVV10": [2.12, 2.12, -5.9, -2.2, 0.3], "optB88-vdW": [2.38, 2.38, -8.7, -4.5, -1.6], "RPBE": [2.03, 2.03, -5.0, -1.5, 1.0], "log10_prefactor": 16.4}]}, "the_precursor_alone": {"about": "One dose and purge of the precursor on the clean face at 400 °C, in rev-vdW-DF2's simulation.", "gases_given_off_less_taken_up_per_nm2": {"RuCp2(g)": -0.1, "H2(g)": 0.097, "CpH(g)": 0.073}, "left_on_each_nm2": {"cyclo[CCCHCHCH]*": 0.13}, "one_of_its_routes": "RuCp2(g) → Ru(s) + CpH(g) + cyclo[CCCHCHCH]* + 1/2 H2(g)", "steps": [{"step": "RuCp2(g) → RuCp2*", "values": "as above"}, {"step": "RuCp2* → Ru(cyclo[CCHCHCHCH])(Cp)* + H*", "values": "as above"}, {"step": "Ru(cyclo[CCHCHCHCH])(Cp)* → Ru(Cp)* + cyclo[CCHCHCHCH]*", "values": "as above"}, {"step": "Ru(Cp)* → Ru* + (Cp)*", "values": "as above"}, {"step": "cyclo[CCHCHCHCH]* → cyclo[CCCHCHCH]* + H*", "values": "as above"}, {"step": "(Cp)* + H* → CpH*", "values": "as above"}, {"step": "CpH* → CpH(g)", "values": "as above"}, {"step": "2 H* → H2*", "times": "1/2", "values": "as above"}, {"step": "H2* → H2(g)", "times": "1/2", "values": "as above"}, {"step": "Ru* → Ru(s)", "values": "as above"}]}, "by_thermodynamics": {"about": "Each reactant's most favourable overall reaction by itself or with the film, whatever its rate, among the calculated solids and this network's gases, by rev-vdW-DF2's free energy at 300 °C.", "RuCp2": {"reaction": "RuCp2(g) → Ru(s) + 15/2 C(s) + 5/2 CH4(g)", "electronic energy, and free energy at 200, 300 and 400 °C with each gas at 1 bar, in eV": {"rev-vdW-DF2": [-4.56, -5.42, -5.58, -5.74], "r²SCAN+rVV10": [-4.64, -5.5, -5.66, -5.82], "optB88-vdW": [-4.73, -5.59, -5.76, -5.91], "RPBE": [-3.37, -4.23, -4.39, -4.54]}, "agreement": "The functionals agree on the sign at 300 °C, where they differ by up to 1.37 eV, or 26% of its mean size."}, "AlH(CH3)2": {"reaction": "2 RuAl(s) + AlH(CH3)2(g) → Ru2Al3(s) + 1/4 C(s) + 7/4 CH4(g)", "electronic energy, and free energy at 200, 300 and 400 °C with each gas at 1 bar, in eV": {"rev-vdW-DF2": [-2.38, -2.33, -2.35, -2.35], "r²SCAN+rVV10": [-2.65, -2.59, -2.61, -2.62], "optB88-vdW": [-2.22, -2.17, -2.18, -2.19], "RPBE": [-2.33, -2.28, -2.3, -2.3]}, "agreement": "The functionals agree on the sign at 300 °C, where they differ by up to 0.43 eV, or 18% of its mean size."}}, "decomposition_in_the_gas": {"method": "Single points in Gaussian bases in our DFT code, on PBE0-D3(BJ) structures, for the single steps that a search with the learned potential OrbMol-v2 found likeliest. Saddles have transition-state theory's rates, and bonds that break without one a ceiling, from rejoining at every collision. The rates are for 10 Pa of the vapour in 100 Pa of N2, and are forward ones alone, so less is lost where the products rejoin. Surfaces, chains and routes of several steps aren't counted, and can be far faster. Against 5 measured rates of silanes' and aluminium alkyls' eliminations at high pressure, the rates were off by a mean factor of 18.1 in ωB97M-V, 19.8 in PBE0-D3(BJ) and 86.0 in r²SCAN-D4. As free-energy barriers, in ωB97M-V, 8 differences between them of over 0.2 eV (0.68 on average) were 29% off, and 100% had the right sign. So ωB97M-V missed our pass mark (tenfold, with differences under 50% off and 85% right in sign). No transition metal's rate was checked, nor the slowing at low pressure. These rates aren't in the simulation.", "RuCp2": {"fastest_at_400_°C": "RuCp2 → Ru(cyclo[CCHCHCHCH])Cp + H", "log10 of a ceiling on the calculated channels' forward rate per second at 200, 300 and 400 °C": {"ωB97M-V": [-35.8, -26.4, -19.7], "PBE0-D3(BJ)": [-33.4, -24.4, -18.0], "r²SCAN-D4": [-32.1, -23.3, -17.1], "ωB97M(2)": [-35.1, -25.8, -19.2], "CCSD(T)": [-34.8, -25.5, -19.0]}}, "AlH(CH3)2": {"fastest_at_400_°C": "AlH(CH3)2 → AlH(CH3) + CH3", "log10 of a ceiling on the calculated channels' forward rate per second at 200, 300 and 400 °C": {"ωB97M-V": [-20.9, -14.0, -9.5], "PBE0-D3(BJ)": [-19.9, -12.5, -7.8], "r²SCAN-D4": [-18.8, -11.5, -6.9], "ωB97M(2)": [-21.1, -13.9, -9.3], "CCSD(T)": [-20.2, -13.2, -8.7]}, "notes_on_the_results": {"doubts": ["The splitting of Al2H2(CH3)4 or Al3H3(CH3)6 isn't counted as decomposition. In ωB97M-V, under 0.1% of the formula units in 10 Pa are single AlH(CH3)2 at 100 °C, and 99.9% at 400 °C. The total lacks their reactions with each other, and the oligomers' own channels."]}}}}, "simulated_growth": {"about": "Simulated every 25 °C. Growth is the metal's atoms a nm² in the last cycle, and counts from 0.15. It's unlimited, as in chemical vapour deposition, if it's over 30 or if a dose of the precursor by itself still deposits over a quarter as much after 200 to 1,900 s of it, on the shared steps, which lack any traps or routes that this cycle's add. That deposit may then still be changing, by tenfold or more. What one reactant deposits otherwise is named at about that share, and etching is a net loss of the metal. Such rates assume an endless supply of gas. Self-limited growth needn't be saturated, since the cycle may clear the residues that stop a reactant by itself. A window is where growth is self-limited, the metal's share of the deposit is within 9 at.% of the film's, the precursor doesn't go on depositing with its residues, and no foreign solid is named. One is named only if it's favoured at the end of every dose (in unlimited growth, of the precursor's), among the elements and the incomplete set of compounds, nearly all binary, that were calculated. The face also has to hold over one atom a nm² of each of its foreign elements, even if only in whole ligands, so a solid may be favoured within a window too. Of several, the one that gains most for each of its atoms is named, though another may be more stable. Where the cycles swing, and no solid passes that test in all of them, one that passes it in over half of them is named. All four functionals put every checked deposition from a halide, a carbonyl or RuO4 too far uphill, by about half of its enthalpy's mean size, so a lack of growth, or etching, may be false even where they agree.", "doubt": "The precursor's carbon has no sink in the model's main runs, so any that stays shuts the face, and limits the growth by assumption. A lack of deposition by the precursor alone, or a window's upper end, is therefore no sign that it's stable. In the other limit, if its carbon can also become graphite with no barrier, which may be too easy, the precursor alone first goes on depositing at 525 °C in rev-vdW-DF2. Only bare C atoms and chains become graphite, so any other fragments can jam the face, and delay that by over 100 K.", "rev-vdW-DF2": {"outcomes": {"50 °C": "no growth of RuAl", "75 to 200 °C": "no growth of RuAl, with solid C favoured", "225 °C": "no growth of RuAl, with solid C favoured; the co-reactant by itself, from the clean face, goes on depositing its own metal", "250 to 350 °C": "the cycles deposit an excess of the co-reactant's metal, with solid C favoured; the co-reactant by itself, from the clean face, goes on depositing its own metal", "375 to 425 °C": "the cycles deposit an excess of the co-reactant's metal; the co-reactant by itself, from the clean face, goes on depositing its own metal", "450 to 650 °C": "the cycles deposit an excess of the co-reactant's metal, off the film's composition, with solid C favoured; the co-reactant by itself, from the clean face, goes on depositing its own metal"}, "°C": [100, 150, 200, 250, 300, 350, 400], "Ru in a cycle": [0, 0, 0, 0, 0.016, 0.051, 0.1], "Al in a cycle": [0, 0, 0.13, 3.1, 27, 250, 2000], "Ru from the precursor alone, with no sink for its carbon": [0, 0, 0.011, 0.01, 0.012, 0, 0], "Ru from the precursor alone, if its residues can form solids, and its carbon graphite, with no barrier": [0, 0, 0.011, 0.01, 0.012, 0, 0], "atoms from AlH(CH3)2 alone, in one dose after a long exposure of the clean face": [0, 0, 0.12, 2.1, 27, 250, 2000], "still_changing_in_the_last_cycle": "175 to 200 °C", "C left in broken ligands by its first dose": [0, 0.011, 0.031, 0.075, 0.17, 0.35, 0.67], "at_225_°C_where_the_cycles_give_no_growth": {"left_on_each_nm2": {"AlH2(CH3)*": 8.2, "Al*": 7.7, "CH3*": 2.3, "H*": 0.46}, "most_limiting_step": "RuCp2* → Ru(cyclo[CCHCHCHCH])(Cp)* + H*, in the dose and purge of RuCp2. Its barrier on the bare face is 0.97 eV. Made ten times faster both ways, it raises the growth a few cycles later from 0.001 to 0.0099, the most of 20 tried that pile up no residue. Over the last 20 of 200 more cycles the mean growth is 0.0093 with that haste, and 0.001 without."}}, "r²SCAN+rVV10": {"outcomes": {"50 to 75 °C": "no growth of RuAl", "100 to 225 °C": "no growth of RuAl, with solid C favoured", "250 °C": "no growth of RuAl, with solid Al4C3 favoured; the co-reactant by itself, from the clean face, goes on depositing its own metal", "275 to 325 °C": "the cycles deposit an excess of the co-reactant's metal, with solid Al4C3 favoured; the co-reactant by itself, from the clean face, goes on depositing its own metal", "350 to 450 °C": "the cycles deposit an excess of the co-reactant's metal, with solid C favoured; the co-reactant by itself, from the clean face, goes on depositing its own metal", "475 to 650 °C": "the cycles deposit an excess of the co-reactant's metal, off the film's composition, with solid C favoured; the co-reactant by itself, from the clean face, goes on depositing its own metal"}, "°C": [100, 150, 200, 250, 300, 350, 400], "Ru in a cycle": [0, 0, 0, 0, 0.017, 0.024, 0.046], "Al in a cycle": [0, 0, 0, 0.38, 2.5, 20, 140], "Ru from the precursor alone, with no sink for its carbon": [0, 0, 0, 0, 0.022, 0.014, 0], "Ru from the precursor alone, if its residues can form solids, and its carbon graphite, with no barrier": [0, 0, 0, 0, 0.022, 0.014, 0], "atoms from AlH(CH3)2 alone, in one dose after a long exposure of the clean face": [0, 0, 0, 0.22, 2.2, 20, 140], "where_the_layer_swings_from_cycle_to_cycle_so_that_the_last_ones'_mean_is_given": "200 °C", "C left in broken ligands by its first dose": [0, 0.0082, 0.024, 0.058, 0.11, 0.25, 0.49], "at_250_°C_where_the_cycles_give_no_growth": {"left_on_each_nm2": {"AlH2(CH3)*": 8.7, "Al*": 5.5, "CH3*": 1.1, "H*": 0.63}, "most_limiting_step": "None was confirmed. Making Ru(Cp)* → Ru* + (Cp)* ten times faster both ways raises the growth a few cycles later from 0.0027 to 0.014, the most of 1 tried that pile up no residue, but that gain fades. Over the last 20 of 200 more cycles the mean growth is 0.004 with that haste, and 0.0036 without. No other step was followed so long."}}, "optB88-vdW": {"outcomes": {"50 to 75 °C": "no growth of RuAl", "100 to 250 °C": "no growth of RuAl, with solid C favoured", "275 to 300 °C": "the cycles deposit an excess of the co-reactant's metal, with solid Al4C3 favoured; the co-reactant by itself, from the clean face, goes on depositing its own metal", "325 to 350 °C": "the cycles deposit an excess of the co-reactant's metal, with solid C favoured; the co-reactant by itself, from the clean face, goes on depositing its own metal", "375 to 650 °C": "the cycles deposit an excess of the co-reactant's metal, off the film's composition, with solid C favoured; the co-reactant by itself, from the clean face, goes on depositing its own metal"}, "°C": [100, 150, 200, 250, 300, 350, 400], "Ru in a cycle": [0, 0, 0, 0.011, 0.037, 0.087, 0.27], "Al in a cycle": [0, 0, 0.041, 0.24, 5.1, 27, 200], "Ru from the precursor alone, with no sink for its carbon": [0, 0.017, 0.01, 0.022, 0, 0, 0], "Ru from the precursor alone, if its residues can form solids, and its carbon graphite, with no barrier": [0, 0.017, 0.01, 0.022, 0, 0, 0], "atoms from AlH(CH3)2 alone, in one dose after a long exposure of the clean face": [0, 0, 0.017, 0.13, 3.6, 28, 200], "still_changing_in_the_last_cycle": "200 °C", "C left in broken ligands by its first dose": [0.026, 0.071, 0.16, 0.34, 0.61, 1.0, 1.8], "at_250_°C_where_the_cycles_give_no_growth": {"left_on_each_nm2": {"Al*": 8.8, "AlH2(CH3)*": 7.8, "CH3*": 1.8, "H*": 0.75}, "most_limiting_step": "RuCp2* → Ru(cyclo[CCHCHCHCH])(Cp)* + H*, in the dose and purge of RuCp2. Its barrier on the bare face is 0.99 eV. Made ten times faster both ways, it raises the growth a few cycles later from 0.011 to 0.1, the most of 18 tried that pile up no residue. Over the last 20 of 200 more cycles the mean growth is 0.03 with that haste, and 0.01 without."}}, "RPBE": {"outcomes": {"50 to 175 °C": "no growth of RuAl", "200 °C": "no growth of RuAl, with solid Al4C3 favoured", "225 °C": "no growth of RuAl; the co-reactant by itself, from the clean face, goes on depositing its own metal", "250 to 650 °C": "the cycles deposit an excess of the co-reactant's metal; the co-reactant by itself, from the clean face, goes on depositing its own metal"}, "°C": [100, 150, 200, 250, 300, 350, 400], "Ru in a cycle": [0, 0, 0, 0, 0, 0, 0], "Al in a cycle": [0, 0.024, 0.22, 1.5, 6.5, 62, 430], "Ru from the precursor alone, with no sink for its carbon": [0, 0, 0, 0, 0, 0, 0], "Ru from the precursor alone, if its residues can form solids, and its carbon graphite, with no barrier": [0, 0, 0, 0, 0, 0, 0], "atoms from AlH(CH3)2 alone, in one dose after a long exposure of the clean face": [0, 0, 0.096, 1.3, 6.5, 62, 430], "still_changing_in_the_last_cycle": "175 °C", "C left in broken ligands by its first dose": [0, 0, 0, 0, 0, 0, 0], "at_225_°C_where_the_cycles_give_no_growth": {"left_on_each_nm2": {"Al*": 5.4, "H*": 1.3, "AlH3*": 0.92, "AlH2(CH3)*": 0.25}}}, "rev-vdW-DF2, if every adsorbate crowds every other": {"50 to 100 °C": "no growth of RuAl", "125 to 200 °C": "no growth of RuAl, with solid C favoured", "225 °C": "no growth of RuAl, with solid Al4C3 favoured", "250 °C": "the cycles deposit an excess of the co-reactant's metal, with solid Al4C3 favoured; the co-reactant by itself, from the clean face, goes on depositing its own metal", "275 °C": "the cycles deposit an excess of the co-reactant's metal, with solid C favoured; the co-reactant by itself, from the clean face, goes on depositing its own metal", "300 to 650 °C": "the cycles deposit an excess of the co-reactant's metal; the co-reactant by itself, from the clean face, goes on depositing its own metal"}}, "one_simulated_cycle": {"about": "Cycle 5 of rev-vdW-DF2's simulation at 400 °C, on each nm². Only the largest amounts are given.", "doses": [{"dose": "RuCp2", "gases_given_off_less_taken_up": {"H2(g)": 0.11, "RuCp2(g)": -0.1, "AlCp(g)": 0.044, "CpH(g)": 0.042, "CH3(g)": 0.017, "CH4(g)": 0.0057}, "left_after_its_purge": {"Al*": 8.5, "cyclo[CCCHCHCH]*": 0.13}, "change_in_solids": {"Al(s)": -0.49, "RuAl6(s)": 0.062}}, {"dose": "AlH(CH3)2", "gases_given_off_less_taken_up": {"AlH(CH3)2(g)": -14000, "Al(CH3)3(g)": 8300, "AlH2(CH3)(g)": 4800, "H2(g)": 2600, "CH4(g)": 290, "[AlH(CH3)2]2(g)": -270, "CH3(g)": 100}, "left_after_its_purge": {"Al*": 8.6, "CH3*": 0.093}, "change_in_solids": {"Al(s)": 2000}}]}, "simulated_window_up_to_400_°C": {"rev-vdW-DF2": "none", "r²SCAN+rVV10": "none", "optB88-vdW": "none", "RPBE": "none", "agreement": "No functional has one.", "rev-vdW-DF2, if every adsorbate crowds every other": "none"}}